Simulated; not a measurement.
{"formula": "Ra2LuReO6", "space_group": "Fm-3m", "property": "electric field gradients and quadrupole couplings", "method": {"name": "r²SCAN", "program": "dft", "known_error": "In our tests on 74 crystals, none a known magnet or with a U, 83 quadrupole couplings lay typically 10% from the measured ones, but small ones can be far off, and in four salts with nearly degenerate d orbitals Fe's Mössbauer splittings were mostly 1.6 to 3 times too large."}, "notes": ["The gradients are for atoms at rest. Vzz is the tensor's principal value of largest size. A coupling is the size of eQVzz/h, for the isotope's tabulated quadrupole moment Q (Stone, IAEA, INDC(NDS)-0833, 2021).", "Spin–orbit coupling is left out, which can move the gradients at and beside Lu and Re. In our tests it moved some heavy elements' by next to nothing, and Bi's in Bi₂Se₃ by over half.", "We haven't compared a gradient at Ra with measurement, so the known error doesn't cover it.", "The remaining notes are on the crystal's structure and ground state.", "Nearly all the compounds of Ra from which the hull is built are copies of like elements' compounds, so a missing competing phase is likelier than usual.", "Without a U, r²SCAN can turn an insulating oxide or halide with moments into a metal.", "The magnetic orders were compared without spin–orbit coupling, which is strong on Re, and can change which is lowest.", "r²SCAN can give a metal moments that are too large, or that the real one lacks, and can choose the wrong order."], "caution": "Some of these results are doubtful; see the notes after them.", "values": {"sites": {"Ra": {"Vzz_1e21_V_per_m2": 6.42, "asymmetry": 0.0}, "Lu": {"Vzz_1e21_V_per_m2": -4.21, "asymmetry": 0.0, "isotope": "175Lu", "quadrupole_coupling_size_MHz": 355, "highest_NQR_line_MHz": 76.1}, "Re": {"Vzz_1e21_V_per_m2": null}, "O": {"Vzz_1e21_V_per_m2": 4.66, "asymmetry": 0.0, "Vzz_axis": "along ⟨100⟩", "isotope": "17O", "quadrupole_coupling_size_MHz": 2.89, "highest_NQR_line_MHz": 0.866}}}, "structure": {"cell": {"a": 8.401}, "sites": [["Ra", "8c", 0.25, 0.25, 0.25], ["Lu", "4a", 0, 0, 0], ["Re", "4b", 0.5, 0.5, 0.5], ["O", "24e", 0.2639, 0, 0]], "relaxed_in": "r²SCAN", "starting_structure": "a guess, made by putting other elements into another crystal's structure, with its cell estimated from like compounds, by learned potentials and a fit to DFT's volumes"}, "ground_state": {"method": "r²SCAN", "program": "dft", "energy_above_hull_meV_per_atom": 0, "magnetic_order": "antiferromagnetic", "kind_of_order_is_decided_in_this_method": false}, "notes_on_the_results": {"notes": ["In 10²¹ V/m², Vzz comes out as −13.4 (asymmetry 0.00) at Re. That isn't given as a value, since this run lacks the harder PAW data that we use for that element.", "By Löwdin's projections, O's p orbital along the axis of Vzz holds 1.59 electrons, and the two across it 1.69 each on average. These counts move charge from anions to cations, so they compare only between sites with like neighbours, and to about 0.03 electron. In our tests an imbalance of under 0.2 electron followed the gradient poorly.", "At Ra and Lu, a coarser mesh of k-points may change the gradient by up to a quarter, or by 0.04 × 10²¹ V/m² where it is small.", "The gradients are those of the magnetic state, whose order, uneven filling of the orbitals or slight distortion can give a site a gradient or an asymmetry that the structure's symmetry forbids. Where it makes a site's atoms differ, the largest is given. Vzz runs from −3.33 to +4.66 at O. An NQR line leaves out the hyperfine field of that order, which would split it.", "The remaining notes are on the crystal's structure and ground state.", "The magnetic order is undecided, since the lowest states are too close to rank with confidence.", "The Re ions lie on a symmetry axis and, by a rough count from the net moment, may have their d level partly filled. Uniform strains that split it led to no clearly lower state, but no run started from a Jahn–Teller distortion that alternates from ion to ion. So r²SCAN could have missed a gap that needs such a distortion, or an order of the orbitals or charges.", "In its magnetic order, a distortion strains the crystal by up to 0.8% and shifts atoms by up to 0.02 Å, which is averaged out in the structure that is given.", "Spin–orbit coupling takes the ground state's density of states at the Fermi level from 0.43 to 0.34 per eV per atom."]}, "run_times": {"this_property": ["r²SCAN single point with electric field gradients, 2 runs (20 atoms, spin-polarised): 68 s (294 k-points) and 1.8 min (640 k-points) on 16 vCPUs (Intel Xeon).", "r²SCAN single point (20 atoms, 294 k-points, spin-polarised): 75 s on 16 vCPUs (Intel Xeon).", "Together these used 66 vCPU-minutes."]}}